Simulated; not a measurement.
{"formula": "RbNp(SO4)2", "space_group": "P2_1/c", "property": "magnetic ordering temperature, exchange couplings and magnons", "method": {"name": "r²SCAN+U (U = 1 eV on Np) fit to collinear orders' energies, with a classical Monte Carlo", "program": "The DFT code and UppASD 6.0.2", "known_error": "Our tests had too few crystals with such spins to give its error."}, "notes": ["These values belong to the calculated collinear order, which may well not be the real one, and another order would have others.", "The couplings are from the energies of collinear orders, with the relaxed crystal held. 14 runs were made, in cells of up to 96 atoms. The k-meshes have 9 to 18 points.", "The Curie–Weiss temperature is much rougher than an ordering temperature, and can have the wrong sign where couplings compete.", "With the same couplings, quantum spins S would have mean-field and Curie–Weiss temperatures (S + 1)/S times as large as these classical ones.", "With a U the couplings and magnons may still be too strong. Classical spins order too low, which can hide that in the temperature.", "The remaining notes are on the crystal's structure and ground state.", "The ground state's moments on neptunium are the spins alone, without the orbital moments that spin–orbit coupling brings. The real moments on neptunium, and their order, may be quite different, or they may vanish.", "With spin–orbit coupling a gap in r²SCAN+U is usually too narrow, so it needn't be nearer the real one than the gap without.", "r²SCAN+U can choose the wrong magnetic order, or give one to a crystal that really has none."], "caution": "Some of these results are doubtful; see the notes after them.", "values": {"curie_temperature_K": null}, "structure": {"cell": {"a": 9.222, "b": 5.399, "c": 15.277, "beta": 114.15}, "sites": [["Rb", "4e", 0.2352, 0.2356, 0.3787], ["Np", "4e", 0.2704, 0.6868, 0.1346], ["S", "4e", 0.0334, 0.24, 0.1012], ["S", "4e", 0.4941, 0.2264, 0.1423], ["O", "4e", 0.0681, 0.0612, 0.674], ["O", "4e", 0.0877, 0.502, 0.6491], ["O", "4e", 0.1227, 0.1946, 0.5425], ["O", "4e", 0.1387, 0.7245, 0.4594], ["O", "4e", 0.3306, 0.71, 0.3093], ["O", "4e", 0.4278, 0.5016, 0.5877], ["O", "4e", 0.4332, 0.2373, 0.7189], ["O", "4e", 0.4468, 0.0544, 0.5788]], "relaxed_in": "r²SCAN+U (U = 1 eV on Np)", "starting_structure": "a measured one from the Crystallography Open Database"}, "ground_state": {"method": "r²SCAN+U", "program": "dft", "energy_above_hull_meV_per_atom": 0, "magnetic_order": "ferromagnetic", "kind_of_order_is_decided_in_this_method": false}, "notes_on_the_results": {"notes": ["Because of the f moments of Np, none of the figures below is given as a value.", "They are fitted to E = −Σ J e·e over pairs of unit vectors, so a positive J favours parallel spins. There are 7 couplings, out to 7.7 Å, which take in those of longer bonds. Of the couplings, 3 are too small to tell from none, and taken as none. The fit misses the energies by 0.00 meV per spin, where those energies span 0.17 meV per spin. The spins are Np 4.0 μB, by the orders' net moments. Spin–orbit coupling is left out, and the functional describes the f moments of Np badly, so what follows may be far from the truth.", "The chief couplings in meV, each with the first atom's number of such neighbours: Np–Np −0.01 (2 at 5.04 Å), +0.07 (1 at 5.40 Å), +0.05 (2 at 5.40 Å), 0.00 (1 at 6.04 Å).", "All of one atom's couplings add up to: Np +0.16 meV.", "Cooled in UppASD, the model ends in a spiral or canted state, 0.01 meV per spin below this order. That gain is 13.0% of the cooled state's energy. In that state the Np–Np pairs at 5.04 Å that are parallel in this order have a mean cosine of −1.00.", "In a classical Monte Carlo (UppASD) the cooled state orders at 0.22 K, against 0.69 K in mean field. That state isn't the collinear order that was calculated. In one direction its order has next to no stiffness, since its layers or chains are hardly coupled or since couplings cancel, and a lone layer or chain of such spins never quite orders. So the Monte Carlo's figure is only an estimate: the temperature at which the order spreads across the finite sample that was simulated, or across one of its layers. Whether and where the real crystal orders would depend on its anisotropy and on quantum fluctuations, which are left out. The Curie–Weiss temperature is +0.60 K for these classical spins.", "The remaining notes are on the crystal's structure and ground state.", "The magnetic order is undecided, since the lowest states are too close to rank with confidence.", "The ground state's band edges weren't searched for again with spin–orbit coupling, so its gap with that may be too wide."]}, "run_times": {"this_property": ["r²SCAN+U single point, 14 runs (spin-polarised): from 40 s (48 atoms, 18 k-points) to 4.8 min (96 atoms, 15 k-points) on 16 vCPUs (AMD EPYC), summing to 37 min.", "UppASD, classical Heisenberg Monte Carlo temperature scan with the model's ground state (4 spins and 12 couplings per cell, supercells of some thousands of spins): 50 s on 16 vCPUs (AMD EPYC).", "Together these used 10 vCPU-hours."]}}